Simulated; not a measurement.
{"series": "ZrO2 with n Si on cation sites, in a cell of 32 formula units, with the dopants filling adjacent cation planes in turn, normal to the polar phase's b axis, stress-free", "what_changes": "the number n", "about": "These values are gathered from the members' own records, and the series may have further members that aren't given here. A pair of members is compared in the methods that have both. The methods disagree on it if two put it in opposite orders, each by more than any stated margin, and it's otherwise too close to tell if one is within that margin. Signs are counted likewise. A percentage is null where the mean size is within the margin. Agreement between methods doesn't show that they're right.", "quantities": [{"quantity": "the monoclinic (P2₁/c) phase's energy over the polar phase's, in meV per formula unit", "methods_and_checks": ["DFT, from structures that the learned potential PET-MAD proposed. Each semilocal functional has its own relaxations, and any other method is a single point on those of r²SCAN+rVV10. The nearest checks against measurements follow, for r²SCAN+rVV10. The tetragonal phase's energy over the monoclinic's at 0 K, against the heats of that change in hot HfO2 and ZrO2: 28% too high on 2 values (mark 30%); the change is 98% off. This missed our marks. Whether the dopants with which one lab found a high remanent polarisation (Y, La, Sr, Ba, Nd, Sm and Er) favour polar over monoclinic HfO2, at 6.25%, more than those with a low one (Al, Ga, In, Mg, Co and Ni): 42 of 42 pairs go the right way. This met our marks. The order within either group wasn't tested. Which way HfO2's phases move with more Y, Sr, Ba, Mg or Ce, against experiment: 5 of 6 go the right way. This met our marks. The wrong one is Mg's."], "members": [{"member": "n = 0 (Zr32O64)", "r²SCAN+rVV10": -34.2, "r²SCAN": -50.4, "PBEsol": -52.7, "LDA": -39.5, "HSE06": -62.7, "RPA@r²SCAN": -39.3}, {"member": "n = 2 (Zr30Si2O64)", "note": "Its own record lists a doubt. The cell that is listed as the monoclinic phase is strongly distorted, and lies 26% of the way to the tetragonal phase.", "r²SCAN": -52.9, "PBEsol": -56.7, "LDA": -44.9, "HSE06": -66.3}, {"member": "n = 4 (Zr28Si4O64)", "note": "No value, as the polar phase relaxed to a structure nearer to the tetragonal phase."}]}, {"quantity": "the tetragonal (P4₂/nmc) phase's energy over the polar phase's, in meV per formula unit", "methods_and_checks": ["DFT, from structures that the learned potential PET-MAD proposed. Each semilocal functional has its own relaxations, and any other method is a single point on those of r²SCAN+rVV10. The nearest checks against measurements follow, for r²SCAN+rVV10. The tetragonal phase's energy over the monoclinic's at 0 K, against the heats of that change in hot HfO2 and ZrO2: 28% too high on 2 values (mark 30%); the change is 98% off. This missed our marks. Whether the dopants with which one lab found a high remanent polarisation (Y, La, Sr, Ba, Nd, Sm and Er) favour polar over monoclinic HfO2, at 6.25%, more than those with a low one (Al, Ga, In, Mg, Co and Ni): 42 of 42 pairs go the right way. This met our marks. The order within either group wasn't tested. Which way HfO2's phases move with more Y, Sr, Ba, Mg or Ce, against experiment: 5 of 6 go the right way. This met our marks. The wrong one is Mg's."], "members": [{"member": "n = 0 (Zr32O64)", "r²SCAN+rVV10": 26.8, "r²SCAN": 30.4, "PBEsol": 26.0, "LDA": 10.1, "HSE06": 31.7, "RPA@r²SCAN": 24.3}, {"member": "n = 2 (Zr30Si2O64)", "r²SCAN+rVV10": -89.1, "r²SCAN": -81.0, "PBEsol": -78.4, "LDA": -101.1, "HSE06": -77.4}, {"member": "n = 4 (Zr28Si4O64)", "note": "No value, as the polar phase relaxed to a structure nearer to the tetragonal phase."}], "agreement": {"margin": 2.0, "all methods": {"on_each_member's_sign": {"agree": 2, "disagree": 0}, "on_each_pair's_order": {"agree": 1, "disagree": 0}}, "r²SCAN against r²SCAN+rVV10": {"on_each_member's_sign": {"agree": 2, "disagree": 0}, "on_each_pair's_order": {"agree": 1, "disagree": 0}, "mean_difference": 5.85, "mean_absolute_difference_as_percent_of_the_mean_size": 10.1, "mean_absolute_difference_in_changes_between_members_as_percent_of_their_mean_size": 3.9}, "PBEsol against r²SCAN+rVV10": {"on_each_member's_sign": {"agree": 2, "disagree": 0}, "on_each_pair's_order": {"agree": 1, "disagree": 0}, "mean_difference": 4.95, "mean_absolute_difference_as_percent_of_the_mean_size": 9.9, "mean_absolute_difference_in_changes_between_members_as_percent_of_their_mean_size": 9.9}, "LDA against r²SCAN+rVV10": {"on_each_member's_sign": {"agree": 2, "disagree": 0}, "on_each_pair's_order": {"agree": 1, "disagree": 0}, "mean_difference": -14.4, "mean_absolute_difference_as_percent_of_the_mean_size": 24.8, "mean_absolute_difference_in_changes_between_members_as_percent_of_their_mean_size": 4.1}, "HSE06 against r²SCAN+rVV10": {"on_each_member's_sign": {"agree": 2, "disagree": 0}, "on_each_pair's_order": {"agree": 1, "disagree": 0}, "mean_difference": 8.3, "mean_absolute_difference_as_percent_of_the_mean_size": 14.3, "mean_absolute_difference_in_changes_between_members_as_percent_of_their_mean_size": 5.9}}}, {"quantity": "the polar phase's gap, in eV", "methods_and_checks": ["DFT, from structures that the learned potential PET-MAD proposed. Each semilocal functional has its own relaxations, and any other method is a single point on those of r²SCAN+rVV10. The gap counts a defect's level. The nearest checks against measurements follow. The HSE06 gap, against a film of Hf0.5Zr0.5O2: 6% too high on 1 value (mark 10%). This met our marks."], "members": [{"member": "n = 0 (Zr32O64)", "r²SCAN+rVV10": 4.4, "r²SCAN": 4.4, "PBEsol": 3.87, "LDA": 3.9, "HSE06": 5.52, "G₀W₀@r²SCAN": 5.76}, {"member": "n = 2 (Zr30Si2O64)", "r²SCAN+rVV10": 4.29, "r²SCAN": 4.31, "PBEsol": 3.77, "LDA": 3.78, "HSE06": 5.42}, {"member": "n = 4 (Zr28Si4O64)", "note": "No value, as the polar phase relaxed to a structure nearer to the tetragonal phase."}], "agreement": {"margin": 0.03, "all methods": {"on_each_member's_sign": {"agree": 2, "disagree": 0}, "on_each_pair's_order": {"agree": 1, "disagree": 0}}, "r²SCAN against r²SCAN+rVV10": {"on_each_member's_sign": {"agree": 2, "disagree": 0}, "on_each_pair's_order": {"agree": 1, "disagree": 0}, "mean_difference": 0.01, "mean_absolute_difference_as_percent_of_the_mean_size": 0.2, "mean_absolute_difference_in_changes_between_members_as_percent_of_their_mean_size": 18.2}, "PBEsol against r²SCAN+rVV10": {"on_each_member's_sign": {"agree": 2, "disagree": 0}, "on_each_pair's_order": {"agree": 1, "disagree": 0}, "mean_difference": -0.525, "mean_absolute_difference_as_percent_of_the_mean_size": 12.1, "mean_absolute_difference_in_changes_between_members_as_percent_of_their_mean_size": 9.1}, "LDA against r²SCAN+rVV10": {"on_each_member's_sign": {"agree": 2, "disagree": 0}, "on_each_pair's_order": {"agree": 1, "disagree": 0}, "mean_difference": -0.505, "mean_absolute_difference_as_percent_of_the_mean_size": 11.6, "mean_absolute_difference_in_changes_between_members_as_percent_of_their_mean_size": 9.1}, "HSE06 against r²SCAN+rVV10": {"on_each_member's_sign": {"agree": 2, "disagree": 0}, "on_each_pair's_order": {"agree": 1, "disagree": 0}, "mean_difference": 1.12, "mean_absolute_difference_as_percent_of_the_mean_size": 25.9, "mean_absolute_difference_in_changes_between_members_as_percent_of_their_mean_size": 9.1}}}, {"quantity": "the barrier to uniform reversal across the cation planes, in meV per formula unit", "methods_and_checks": ["DFT, from structures that the learned potential PET-MAD proposed. Each semilocal functional has its own relaxations, and any other method is a single point on those of r²SCAN+rVV10. A barrier is its top over the starting state, so it leaves out the larger climb from any lower structure on the way. Barriers have no measured values. The nearest checks against measurements follow, for r²SCAN+rVV10. The steepest slope of a uniform reversal's energy against its polarisation, on the route where it's least, against the coercive fields along c of (111) HfO2 films with Ce, Y or Zr: 7.7 times as large on 5 values (mark 50%). This missed our marks. Films switch by nuclei and moving walls."], "members": [{"member": "n = 0 (Zr32O64)", "r²SCAN+rVV10": 129.1, "r²SCAN": 142.4, "PBEsol": 134.8, "LDA": 130.7, "HSE06": 163.8, "RPA@r²SCAN": 144.0}, {"member": "n = 2 (Zr30Si2O64)", "r²SCAN+rVV10": 184.3, "r²SCAN": 194.6, "PBEsol": 186.4, "LDA": 186.5, "HSE06": 215.7}, {"member": "n = 4 (Zr28Si4O64)", "note": "No value, as the polar phase relaxed to a structure nearer to the tetragonal phase."}], "agreement": {"margin": 2.0, "all methods": {"on_each_member's_sign": {"agree": 2, "disagree": 0}, "on_each_pair's_order": {"agree": 1, "disagree": 0}}, "r²SCAN against r²SCAN+rVV10": {"on_each_member's_sign": {"agree": 2, "disagree": 0}, "on_each_pair's_order": {"agree": 1, "disagree": 0}, "mean_difference": 11.8, "mean_absolute_difference_as_percent_of_the_mean_size": 7.5, "mean_absolute_difference_in_changes_between_members_as_percent_of_their_mean_size": 5.4}, "PBEsol against r²SCAN+rVV10": {"on_each_member's_sign": {"agree": 2, "disagree": 0}, "on_each_pair's_order": {"agree": 1, "disagree": 0}, "mean_difference": 3.9, "mean_absolute_difference_as_percent_of_the_mean_size": 2.5, "mean_absolute_difference_in_changes_between_members_as_percent_of_their_mean_size": 6.5}, "LDA against r²SCAN+rVV10": {"on_each_member's_sign": {"agree": 2, "disagree": 0}, "on_each_pair's_order": {"agree": 1, "disagree": 0}, "mean_difference": 1.9, "mean_absolute_difference_as_percent_of_the_mean_size": 1.2, "mean_absolute_difference_in_changes_between_members_as_percent_of_their_mean_size": 1.1}, "HSE06 against r²SCAN+rVV10": {"on_each_member's_sign": {"agree": 2, "disagree": 0}, "on_each_pair's_order": {"agree": 1, "disagree": 0}, "mean_difference": 33.0, "mean_absolute_difference_as_percent_of_the_mean_size": 21.1, "mean_absolute_difference_in_changes_between_members_as_percent_of_their_mean_size": 6.0}}}, {"quantity": "the barrier on the lowest free path found, in meV per formula unit", "methods_and_checks": ["DFT, from structures that the learned potential PET-MAD proposed. Each semilocal functional has its own relaxations, and any other method is a single point on those of r²SCAN+rVV10. A barrier is its top over the starting state, so it leaves out the larger climb from any lower structure on the way. On a free path the rows of atoms needn't reverse in step, so its barrier depends on the cell's size. The main method is r²SCAN+rVV10. The other methods have only the saddle that is highest in the main one. Barriers have no measured values. The nearest checks against measurements follow, for r²SCAN+rVV10. The steepest slope of a uniform reversal's energy against its polarisation, on the route where it's least, against the coercive fields along c of (111) HfO2 films with Ce, Y or Zr: 7.7 times as large on 5 values (mark 50%). This missed our marks. Films switch by nuclei and moving walls."], "members": [{"member": "n = 0 (Zr32O64)", "note": "Its rows are in step at its top.", "r²SCAN+rVV10": 42.2, "r²SCAN": 40.8, "PBEsol": 41.6, "LDA": 38.3, "HSE06": 40.9}, {"member": "n = 2 (Zr30Si2O64)", "note": "Not every route had a reversed state to search towards.", "r²SCAN+rVV10": 48.8, "r²SCAN": 50.7, "PBEsol": 42.5, "LDA": 43.1, "HSE06": 53.8}, {"member": "n = 4 (Zr28Si4O64)", "note": "No value, as the polar phase relaxed to a structure nearer to the tetragonal phase."}], "agreement": {"margin": 2.0, "all methods": {"on_each_member's_sign": {"agree": 2, "disagree": 0}, "on_each_pair's_order": {"agree": 0, "disagree": 0, "too_close_to_tell": 1}}, "r²SCAN against r²SCAN+rVV10": {"on_each_member's_sign": {"agree": 2, "disagree": 0}, "on_each_pair's_order": {"agree": 1, "disagree": 0}, "mean_difference": 0.25, "mean_absolute_difference_as_percent_of_the_mean_size": 3.6, "mean_absolute_difference_in_changes_between_members_as_percent_of_their_mean_size": 50.0}, "PBEsol against r²SCAN+rVV10": {"on_each_member's_sign": {"agree": 2, "disagree": 0}, "on_each_pair's_order": {"agree": 0, "disagree": 0, "too_close_to_tell": 1}, "mean_difference": -3.45, "mean_absolute_difference_as_percent_of_the_mean_size": 7.6, "mean_absolute_difference_in_changes_between_members_as_percent_of_their_mean_size": 86.4}, "LDA against r²SCAN+rVV10": {"on_each_member's_sign": {"agree": 2, "disagree": 0}, "on_each_pair's_order": {"agree": 1, "disagree": 0}, "mean_difference": -4.8, "mean_absolute_difference_as_percent_of_the_mean_size": 10.5, "mean_absolute_difference_in_changes_between_members_as_percent_of_their_mean_size": 27.3}, "HSE06 against r²SCAN+rVV10": {"on_each_member's_sign": {"agree": 2, "disagree": 0}, "on_each_pair's_order": {"agree": 1, "disagree": 0}, "mean_difference": 1.85, "mean_absolute_difference_as_percent_of_the_mean_size": 6.9, "mean_absolute_difference_in_changes_between_members_as_percent_of_their_mean_size": 95.5}}}, {"quantity": "the polarisation that reverses across the cation planes, in μC/cm²", "methods_and_checks": ["DFT, from structures that the learned potential PET-MAD proposed. Each semilocal functional has its own relaxations, and any other method is a single point on those of r²SCAN+rVV10. The nearest checks against measurements follow, for r²SCAN+rVV10. The polarisation by the tetragonal route, against spontaneous ones inferred from Y-doped HfO2 films: 12% off on 3 values (mark 20%). This met our marks. That polarisation, against √3 times the remanent one of (111) HfO2 films with Ce, Y or Zr: 2.1 times as large on 5 values (mark 20%); the changes are 46% off; 2 of 2 go the right way. This missed our marks. A remanent value counts only the part of a film that is polar and switches."], "members": [{"member": "n = 0 (Zr32O64)", "r²SCAN+rVV10": 66.5, "r²SCAN": 67.8, "PBEsol": 66.2, "LDA": 66.1}, {"member": "n = 2 (Zr30Si2O64)", "r²SCAN+rVV10": 80.3, "r²SCAN": 81.9, "PBEsol": 79.6, "LDA": 79.3}, {"member": "n = 4 (Zr28Si4O64)", "note": "No value, as the polar phase relaxed to a structure nearer to the tetragonal phase."}], "agreement": {"margin": 0.3, "all methods": {"on_each_member's_sign": {"agree": 2, "disagree": 0}, "on_each_pair's_order": {"agree": 1, "disagree": 0}}, "r²SCAN against r²SCAN+rVV10": {"on_each_member's_sign": {"agree": 2, "disagree": 0}, "on_each_pair's_order": {"agree": 1, "disagree": 0}, "mean_difference": 1.45, "mean_absolute_difference_as_percent_of_the_mean_size": 2.0, "mean_absolute_difference_in_changes_between_members_as_percent_of_their_mean_size": 2.2}, "PBEsol against r²SCAN+rVV10": {"on_each_member's_sign": {"agree": 2, "disagree": 0}, "on_each_pair's_order": {"agree": 1, "disagree": 0}, "mean_difference": -0.5, "mean_absolute_difference_as_percent_of_the_mean_size": 0.7, "mean_absolute_difference_in_changes_between_members_as_percent_of_their_mean_size": 2.9}, "LDA against r²SCAN+rVV10": {"on_each_member's_sign": {"agree": 2, "disagree": 0}, "on_each_pair's_order": {"agree": 1, "disagree": 0}, "mean_difference": -0.7, "mean_absolute_difference_as_percent_of_the_mean_size": 1.0, "mean_absolute_difference_in_changes_between_members_as_percent_of_their_mean_size": 4.3}}}]}